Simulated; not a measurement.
{"formula": "CuTh2(PO4)3", "space_group": "C2/c", "property": "Bader charges", "method": {"name": "r²SCAN, with Bader's analysis of the density", "program": "our DFT code", "known_error": "In our tests on over 100 crystals, our DFT code's and VASP's mean charges of an element differed by 0.01 e in the median, and by about 0.3 e at most, in perchlorates, where our DFT code's match a calculation with all the electrons."}, "notes": ["A Bader charge is not an oxidation state: in a salt it's usually smaller, and in an alloy it also counts how the atoms share the space.", "Our own script averages the atoms' charges, and gives any maximum of the density on a bond between two like atoms of a non-metal or metalloid to those atoms.", "The values leave out spin–orbit coupling.", "The remaining notes are on the crystal's structure and ground state.", "r²SCAN puts Cu's and Ag's filled d levels too high, so such a compound's gap is typically 0.8 to 1.5 eV too narrow, and can close."], "structure": {"cell": {"a": 22.249, "b": 6.758, "c": 7.059, "beta": 109.77}, "sites": [["Cu", "4a", 0, 0, 0], ["Th", "8f", 0.1398, 0.3535, 0.1239], ["P", "4e", 0, 0.3571, 0.25], ["P", "8f", 0.1813, 0.182, 0.6685], ["O", "8f", 0.0351, 0.2219, 0.1424], ["O", "8f", 0.0523, 0.4837, 0.3923], ["O", "8f", 0.1451, 0.0128, 0.1123], ["O", "8f", 0.1522, 0.3144, 0.7971], ["O", "8f", 0.1718, 0.3123, 0.4807], ["O", "8f", 0.2484, 0.3544, 0.2168]], "relaxed_in": "r²SCAN", "starting_structure": "a measured one from the Crystallography Open Database"}, "values": {"mean_charges_e": {"Cu": 0.69, "Th": 2.97, "P": 3.89, "O": -1.53}, "mean_basin_volumes_Å3": {"Cu": 21.6, "Th": 17.2, "P": 2.8, "O": 15.4}}, "ground_state": {"method": "r²SCAN", "program": "our DFT code", "energy_above_hull_meV_per_atom": 0, "magnetic_order": "none"}, "run_times": {"this_property": ["Our DFT code, r²SCAN single point with Bader charges (36 atoms, 96 k-points): 36 s on 16 vCPUs (AMD EPYC)."]}}